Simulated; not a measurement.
{"reaction": "[Fe(H₂O)₆]³⁺ + C₄H₄O₅²⁻ ⇌ [Fe(C₄H₄O₅)(H₂O)₄]⁺ + 2 H₂O", "what": "Binding of C₄H₄O₅²⁻, to give Fe(III) with 1 × L-malate, at a net charge of +1", "ligand": {"name": "L-malate", "as_a_neutral_molecule": "C₄H₆O₅", "SMILES_without_its_movable_protons,_and_with_its_donors_numbered": "[O-:1][C@@H](CC([O-:4])=[O:5])C([O-:2])=[O:3]"}, "about": "An equilibrium in water at 25 °C and infinite dilution, of the sort that decides what wet etches, cleans and polishes dissolve and keep in solution. A complex here has one central atom, and is given in its lowest form found, with whatever number of bound waters that has. Ions and ligands are crossed to fill series, so many of these species would really precipitate, polymerise or react further, or form too slowly to be seen, and none of that is considered.", "series": ["Binding of C₄H₄O₅²⁻, to give M(III) with 1 × L-malate, at a net charge of +1", "Binding of L, with a charge of −2, to give Fe(III) with 1 × L, at a net charge of +1", "Binding of C₄H₄O₅²⁻, to give Fe(III) with n × L-malate, at a net charge of +3 − 2n"], "method": {"solvent": "There are two models of the water, both inside a continuum. The fuller one gives each solute 12 explicit outer waters, beyond any that are bound to its centre. The other has no outer waters. The continuum has no hydrogen bonds, and hydrates small or highly charged ions too weakly, so without outer waters a reaction that neutralises charge is often too favourable by many powers of ten.", "structures": "The learned potential OrbMol-v2, with a cheap continuum and corrections from DFT, searched the number of bound waters, the donors, the protons' places, the shape and the conformation. The lowest forms were then relaxed in B3LYP-D4 by PySCF, in C-PCM water with SMD's radii, with def2-SVP on H to F, def2-TZVP on heavier atoms (less the main groups' f functions), and diffuse functions on N, chalcogens and halogens. They were ranked by their free energy in ωB97M-V, the main method, less 8 kJ/mol for each bound water, which is our estimate of its gain from outer waters. The lowest was given outer waters, as were any close second and any likely form with one or two more bound waters, which may last only among outer ones. The lowest of those was then taken, by that method and the potential's vibrations, or by DFT's own where those were in doubt. It's used in every method. The model with no outer waters uses the form from which that cluster was begun, which needn't be its own lowest. Except under its clusters, a species is described below as it is with no outer waters.", "outer_waters": "The learned potential searched about 250 arrangements of the outer waters on that form, and B3LYP-D4 relaxed the whole of the likeliest cluster in which the solute keeps its protons and ligands. Its vibrations are from one-sided differences of DFT's forces, less the potential's estimate of their anharmonic error. A solute X has the chemical potential of X(H₂O)₁₂, less that of (H₂O)₁₂ at a twelfth of the liquid's concentration. One minimum so stands for the liquid's many arrangements. Bound waters may come off as it relaxes, which leaves more than 12 outer ones, and those further ones are subtracted at water's own chemical potential. The solute's conformation isn't searched again among the waters, so it may keep an inner hydrogen bond that they would really open. A free ligand, or an ion with only water's ligands, usually has the mean of two or three independent searches. Any CCSD(T) value with outer waters is ωB97M-V's, plus what CCSD(T) changes in the reaction without them, in which each proton is for this counted as H₃O⁺ less H₂O. There is none if a species has another form among the waters.", "free_energies": "All methods share the terms for nuclear motion: a rigid rotor with B3LYP-D4's unscaled harmonic vibrations, from differences of its forces, with Grimme's free-rotor entropy for modes under about 100 cm⁻¹. Small imaginary wavenumbers, which waters' nearly free turns often give, count as real. The terms include the spin's multiplicity and the symmetry number, which for a complex and its clusters is that of its donors on the nearest ideal polyhedron, halved if it's chiral and its ligand isn't. A linear complex has the whole molecule's, if that is larger. Other forms, conformers and orbital degeneracy aren't counted. Solutes are at 1 mol/L, and water is the pure liquid.", "stand_ins": "So it searched again, with a closed-shell element standing in for the centre, for the forms of [Fe(C₄H₄O₅)(H₂O)₄]⁺. DFT relaxed both results with the real element, and the second was taken if it was clearly lower or a new form.", "energies": "Final energies are single points by PySCF, in the def2-TZVPD basis with density fitting, in SMD's continuum of water at 25 °C, with SMD18's radii for Br and I and at least 2 Å for each metal. Elements past Kr have def2's scalar-relativistic core potentials, and there is no other relativity, no spin–orbit coupling and no counterpoise correction. The second continuum is C-PCM, with 1.2 times the van der Waals radii (1.32 Å for H, and at least 2.4 Å for metals) and no surface tensions. The values in a vacuum are on the same structures. There most ions with two or more negative charges don't bind their last electrons, which only the basis holds in. Open shells are unrestricted. Several fillings of the centre's open shell were tried where its levels lie close.", "water": "With outer waters, a water molecule's chemical potential is the step from (H₂O)₁₂ to (H₂O)₁₃, by the means of about 16 searches of each. Without them, it's that of one molecule in the continuum, at 55.34 mol/L.", "properties": "Charges, spins and Wiberg's bond orders are of ωB97M-V's orbitals in SMD, in intrinsic atomic orbitals that are built on the free atoms' Hartree–Fock orbitals. The frontier levels are that calculation's too, where the lowest empty one is often a diffuse state, and the dipole is about the centre of mass.", "tests": "Of 464 species that were searched again with twice the starts, 13 came out over 14 kJ/mol lower with outer waters, which is 2.5 powers of ten in a constant, and 13 as much higher. The largest fall was 25 kJ/mol. Of 925 searches of outer waters on ions that had several, 1 ended over 25 kJ/mol above their middle one, or the lower of two. Such a stray is left out, but wouldn't be noticed in a complex with a ligand, which nearly always has only one. In 189 reactions with no outer waters, ωB97M-V/def2-QZVPPD was 2.9 kJ/mol from the main method on average (4.2% of their free energies' mean size). In 189 reactions with no outer waters, ωB97M-V by Psi4 was 0.9 kJ/mol from the main method on average (1.3% of their free energies' mean size).", "runs": "The runs below include those on rival forms, whose warnings needn't apply to the forms that are used."}, "results": [{"model": "with 12 outer waters", "equation": "[Fe(H₂O)₆]³⁺ + C₄H₄O₅²⁻ ⇌ [Fe(C₄H₄O₅)(H₂O)₄]⁺ + 2 H₂O", "known_error": "Against 553 binding constants that were measured, or follow from measured constants, ωB97M-V's values with 12 outer waters were 2.5 powers of ten off on average (50% of their mean size), with a mean error of +1.8. The other methods' average misses were: PBE0-D3(BJ) 3.3, r²SCAN-D4 2.9, CCSD(T) 2.5 (on 131). Between like-charged cases that differ only in the ion or the ligand, the 2741 changes were off by 67% of their measured mean size, and 92% of the 1754 of a power of ten or more had the right sign. Within one oxidation state, the 2708 changes were off by 67% of their measured mean size, and 92% of the 1736 of a power of ten or more had the right sign. The check of ωB97M-V, whose marks were 2 powers of ten, 50% and 85%, was missed. For the 80 with a ligand that we class, like this one, as binding by three or more donors, the mean error was +6.2, with a standard deviation of 4.0. For the 22 with this case's charges, the mean error was +1.6, with a standard deviation of 1.7. For the 19 with this ion, the mean error was +2.4, with a standard deviation of 4.2. Too few have this ligand to give an error for those.", "scatter": "Independent searches of one solute's outer waters scatter by about 6 kJ/mol, which here is a standard deviation of about 1.3 in the value.", "log₁₀ K of binding": {"ωB97M-V": 10.9, "PBE0-D3(BJ)": 12.8, "r²SCAN-D4": 13.7}, "agreement": "The 3 methods agree in sign, and span 2.8, or 26% of ωB97M-V's value. They share the structures and the model of the water, whose errors aren't in that spread."}, {"model": "with no outer waters", "equation": "[Fe(H₂O)₆]³⁺ + C₄H₄O₅²⁻ ⇌ [Fe(C₄H₄O₅)(H₂O)₄]⁺ + 2 H₂O", "known_error": "Against 553 binding constants that were measured, or follow from measured constants, ωB97M-V's values with no outer waters were 9.3 powers of ten off on average (185% of their mean size), with a mean error of +9.3. The other methods' average misses were: PBE0-D3(BJ) 10.0, r²SCAN-D4 10.1, LC-ωPBE-D3(BJ) 10.4, CCSD(T) 9.1 (on 188). Between like-charged cases that differ only in the ion or the ligand, the 2741 changes were off by 121% of their measured mean size, and 93% of the 1754 of a power of ten or more had the right sign. Within one oxidation state, the 2708 changes were off by 120% of their measured mean size, and 93% of the 1736 of a power of ten or more had the right sign. The check of ωB97M-V, whose marks were 2 powers of ten, 50% and 85%, was missed. For the 80 with a ligand that we class, like this one, as binding by three or more donors, the mean error was +16.8, with a standard deviation of 9.9. For the 22 with this case's charges, the mean error was +14.4, with a standard deviation of 6.3. For the 19 with this ion, the mean error was +18.2, with a standard deviation of 9.7. Too few have this ligand to give an error for those.", "log₁₀ K of binding": {"ωB97M-V": 28.2, "PBE0-D3(BJ)": 29.1, "r²SCAN-D4": 31.2, "LC-ωPBE-D3(BJ)": 29.2}, "agreement": "The 4 methods agree in sign, and span 3.0, or 11% of ωB97M-V's value. They share the structures and the model of the water, whose errors aren't in that spread.", "in_another_continuum": {"ωB97M-V in C-PCM": 42.6}}], "free_energy's_parts_kJ_per_mol": {"ωB97M-V energy in a vacuum": -2457.8, "ωB97M-V SMD solvation": 2306.1, "B3LYP-D4 nuclear motion, with spin and symmetry": -9.0, "total with no outer waters": -160.7, "ωB97M-V change to the model with outer waters": 98.7, "total with 12 outer waters": -62.1}, "species": [{"species": "[Fe(H₂O)₆]³⁺", "spin": "sextet", "spins_tried": ["sextet"], "ωB97M-V_⟨S²⟩": 8.754, "coordination_number": 6, "shape": "octahedral", "bonds_to_the_centre": [{"donor": "H₂O", "B3LYP-D4_lengths_Å": [2.031, 2.032, 2.033, 2.034, 2.035, 2.036], "ωB97M-V_bond_orders": [0.27, 0.26, 0.27, 0.27, 0.27, 0.27]}], "ωB97M-V_charges_e": {"Fe": 2.03, "H₂O, on average": 0.16}, "ωB97M-V_spin_on_the_centre": 4.42, "most_positive_proton": {"on": "O", "ωB97M-V_charge_e": 0.46, "B3LYP-D4_bond_length_Å": 0.974}, "ωB97M-V_levels_eV": {"highest filled": -12.939, "lowest empty": -2.692}, "ωB97M-V_dipole_D": 3.85, "ωB97M-V_SMD_solvation_energy_kJ_per_mol": -1959.8, "B3LYP-D4_zero_point_energy_kJ_per_mol": 389.2, "symmetry_number": 24, "searched": {"relaxations by the learned potential": 264, "constitutions ranked by DFT": 7, "forms that DFT began to relax": 4}, "its_clusters_with_outer_waters": [{"hydrogen_bonds_given_to_the_outer_waters": 12, "hydrogen_bonds_taken_from_them": 2, "ωB97M-V_charge_on_them_e": 1.03, "B3LYP-D4_bonds_to_the_centre_Å": {"H₂O": [2.023, 2.024, 2.038, 2.044, 2.055, 2.057]}, "ωB97M-V_chemical_potential_less_that_with_no_outer_waters_kJ_per_mol": -102.1}, {"hydrogen_bonds_given_to_the_outer_waters": 12, "hydrogen_bonds_taken_from_them": 1, "ωB97M-V_charge_on_them_e": 1.04, "B3LYP-D4_bonds_to_the_centre_Å": {"H₂O": [2.01, 2.022, 2.025, 2.03, 2.066, 2.083]}, "ωB97M-V_chemical_potential_less_that_with_no_outer_waters_kJ_per_mol": -101.3}, {"hydrogen_bonds_given_to_the_outer_waters": 12, "hydrogen_bonds_taken_from_them": 1, "ωB97M-V_charge_on_them_e": 1.06, "B3LYP-D4_bonds_to_the_centre_Å": {"H₂O": [2.021, 2.022, 2.025, 2.046, 2.066, 2.074]}, "ωB97M-V_chemical_potential_less_that_with_no_outer_waters_kJ_per_mol": -102.6}]}, {"species": "C₄H₄O₅²⁻", "spin": "singlet", "the_ligands'_movable_protons_are_on": {"alcohol O": 1}, "most_positive_proton": {"on": "O", "ωB97M-V_charge_e": 0.385, "B3LYP-D4_bond_length_Å": 0.98}, "ωB97M-V_most_negative_donor's_charge_e": -0.79, "ωB97M-V_levels_eV": {"highest filled": -9.308, "lowest empty": 1.09}, "ωB97M-V_dipole_D": 3.15, "ωB97M-V_SMD_solvation_energy_kJ_per_mol": -828.4, "B3LYP-D4_zero_point_energy_kJ_per_mol": 221.4, "symmetry_number": 1, "searched": {"relaxations by the learned potential": 220, "constitutions ranked by DFT": 3, "forms that DFT began to relax": 3}, "its_clusters_with_outer_waters": [{"hydrogen_bonds_given_to_the_outer_waters": 0, "hydrogen_bonds_taken_from_them": 8, "ωB97M-V_charge_on_them_e": -0.61, "ωB97M-V_chemical_potential_less_that_with_no_outer_waters_kJ_per_mol": -26.5}, {"hydrogen_bonds_given_to_the_outer_waters": 0, "hydrogen_bonds_taken_from_them": 10, "ωB97M-V_charge_on_them_e": -0.67, "ωB97M-V_chemical_potential_less_that_with_no_outer_waters_kJ_per_mol": -29.2}, {"hydrogen_bonds_given_to_the_outer_waters": 0, "hydrogen_bonds_taken_from_them": 8, "ωB97M-V_charge_on_them_e": -0.6, "ωB97M-V_chemical_potential_less_that_with_no_outer_waters_kJ_per_mol": -18.8}]}, {"species": "[Fe(C₄H₄O₅)(H₂O)₄]⁺", "spin": "sextet", "spins_tried": ["sextet"], "ωB97M-V_⟨S²⟩": 8.757, "coordination_number": 6, "shape": "octahedral", "opposite_each_other": ["H₂O and H₂O", "H₂O and alcohol O of C₄H₄O₅", "H₂O and carboxyl O (like atom 2) of C₄H₄O₅"], "bonds_to_the_centre": [{"donor": "alcohol O of C₄H₄O₅", "B3LYP-D4_lengths_Å": [1.857], "ωB97M-V_bond_orders": [0.66]}, {"donor": "carboxyl O (like atom 2) of C₄H₄O₅", "B3LYP-D4_lengths_Å": [2.003], "ωB97M-V_bond_orders": [0.32]}, {"donor": "H₂O", "B3LYP-D4_lengths_Å": [2.097, 2.11, 2.113, 2.142], "ωB97M-V_bond_orders": [0.22, 0.19, 0.2, 0.17]}], "ωB97M-V_charges_e": {"Fe": 1.87, "C₄H₄O₅": -1.27, "H₂O, on average": 0.1}, "ωB97M-V_spin_on_the_centre": 4.27, "the_ligands'_movable_protons_are_on": {"carboxyl O (like atom 4)": 1}, "most_positive_proton": {"on": "O", "ωB97M-V_charge_e": 0.445, "B3LYP-D4_bond_length_Å": 0.972}, "ωB97M-V_levels_eV": {"highest filled": -9.813, "lowest empty": -1.133}, "ωB97M-V_dipole_D": 20.21, "ωB97M-V_SMD_solvation_energy_kJ_per_mol": -420.5, "B3LYP-D4_zero_point_energy_kJ_per_mol": 489.4, "symmetry_number": 1, "searched": {"relaxations by the learned potential": 792, "constitutions ranked by DFT": 96, "forms that DFT began to relax": 18}, "other_forms": [{"form": "[Fe(C₄H₅O₅)(OH)(H₂O)₃]⁺", "spin": "sextet", "shape": "octahedral", "donors": {"alcohol OH of C₄H₅O₅": 1, "carboxyl O (like atom 2) of C₄H₅O₅": 1, "H₂O": 3, "OH": 1}, "the_ligands'_movable_protons_are_on": {"alcohol O, bound to the centre": 1, "carboxyl O (like atom 4)": 1}, "free_energy_above_it_with_no_outer_waters_kJ_per_mol": {"ωB97M-V": 14.1, "PBE0-D3(BJ)": 16.8, "r²SCAN-D4": 20.7, "LC-ωPBE-D3(BJ)": 14.3}}, {"form": "[Fe(C₄H₄O₅)(H₂O)₃]⁺", "spin": "sextet", "shape": "octahedral", "donors": {"alcohol O of C₄H₄O₅": 1, "carboxyl O (like atom 4) of C₄H₄O₅": 1, "carboxyl O (like atom 2) of C₄H₄O₅": 1, "H₂O": 3}, "the_ligands'_movable_protons_are_on": {"carboxyl O (like atom 4)": 1}, "free_energy_above_it_with_no_outer_waters_kJ_per_mol": {"ωB97M-V": 11.1, "PBE0-D3(BJ)": 11.9, "r²SCAN-D4": 13.9, "LC-ωPBE-D3(BJ)": 8.3}}], "B3LYP-D4_harmonic_wavenumbers_cm⁻¹": "29 46 71 73 75 88 104 113 125 138 142 143 158 176 189 233 259 265 276 305 324 338 348 372 387 401 409 425 478 521 547 585 590 598 602 607 622 627 696 827 831 847 900 951 1047 1119 1172 1227 1282 1296 1317 1345 1370 1424 1570 1575 1578 1583 1668 1729 3007 3070 3116 3350 3690 3734 3737 3739 3788 3813 3815 3817", "B3LYP-D4_atoms_Å": "Fe 0.000 0.000 0.000; O 0.426 0.703 -1.665; C -0.178 0.136 -2.795; C 0.821 -0.151 -3.914; C 1.837 -1.229 -3.638; O 2.644 -1.429 -4.676; O 1.941 -1.881 -2.609; C -1.009 -1.097 -2.374; O -1.124 -1.249 -1.092; O -1.535 -1.831 -3.210; H -0.914 0.851 -3.212; H 0.285 -0.433 -4.833; H 1.371 0.772 -4.157; O 1.647 -1.297 -0.001; O -0.756 -1.049 1.708; O -1.556 1.365 0.426; O 1.209 1.215 1.231; H 3.293 -2.129 -4.465; H 1.784 -1.585 -0.940; H 1.542 -2.103 0.531; H -1.068 -1.954 1.542; H -0.160 -1.109 2.474; H -1.452 2.263 0.069; H -1.813 1.468 1.358; H 0.779 1.772 1.902; H 1.976 0.802 1.662", "forms_compared_with_outer_waters": {"about": "Each is from its own search, and as DFT left it. Their free energies are by ωB97M-V and the learned potential's vibrations, and are unsure by about 10 kJ/mol. ", "forms": [{"form": "[Fe(C₄H₄O₅)(H₂O)₄]⁺", "spin": "sextet", "shape": "octahedral", "donors": {"alcohol O of C₄H₄O₅": 1, "carboxyl O (like atom 2) of C₄H₄O₅": 1, "H₂O": 4}, "the_ligands'_movable_protons_are_on": {"carboxyl O (like atom 4)": 1}, "free_energy_kJ_per_mol": 0}, {"form": "[Fe(C₄H₅O₅)(OH)(H₂O)₃]⁺", "spin": "sextet", "shape": "octahedral", "donors": {"alcohol OH of C₄H₅O₅": 1, "carboxyl O (like atom 2) of C₄H₅O₅": 1, "H₂O": 3, "OH": 1}, "the_ligands'_movable_protons_are_on": {"alcohol O, bound to the centre": 1, "carboxyl O (like atom 4)": 1}, "free_energy_kJ_per_mol": 25}]}, "its_clusters_with_outer_waters": [{"hydrogen_bonds_given_to_the_outer_waters": 8, "hydrogen_bonds_taken_from_them": 4, "ωB97M-V_charge_on_them_e": 0.46, "B3LYP-D4_bonds_to_the_centre_Å": {"alcohol O of C₄H₄O₅": [1.896], "carboxyl O (like atom 2) of C₄H₄O₅": [2.033], "H₂O": [2.05, 2.084, 2.092, 2.13]}, "ωB97M-V_chemical_potential_less_that_with_no_outer_waters_kJ_per_mol": -46.2}], "the_first_cluster's_B3LYP-D4_atoms_Å": "Fe 0.000 0.000 0.000; O 0.666 0.632 -1.658; C 0.064 0.174 -2.838; C 1.080 -0.279 -3.899; C 1.592 -1.686 -3.714; O 1.800 -2.329 -4.836; O 1.792 -2.197 -2.607; C -0.950 -0.933 -2.490; O -1.215 -1.056 -1.242; O -1.452 -1.644 -3.377; H -0.525 0.993 -3.292; H 0.647 -0.193 -4.904; H 1.945 0.404 -3.862; O 1.453 -1.505 -0.002; O -0.993 -1.071 1.550; O -1.425 1.507 0.206; O 1.191 1.042 1.304; H 2.074 -3.303 -4.696; H 1.627 -1.734 -0.947; H 1.242 -2.361 0.468; H -1.398 -1.911 1.211; H -0.380 -1.355 2.278; H -1.055 2.433 0.106; H -1.888 1.477 1.083; H 0.745 1.640 1.958; H 1.871 0.521 1.825; O -1.820 -3.514 0.630; H -2.519 -4.021 1.069; H -1.903 -3.707 -0.337; O -1.810 -4.067 -2.074; H -1.815 -3.225 -2.593; H -2.511 -4.617 -2.455; O 1.670 3.119 -1.707; H 2.539 3.102 -1.279; H 1.368 2.172 -1.716; O 2.254 -4.879 -4.615; H 1.733 -5.068 -3.797; H 3.163 -5.149 -4.410; O 0.871 -4.803 -2.243; H -0.105 -4.664 -2.216; H 1.236 -3.892 -2.259; O 1.832 -5.971 0.030; H 1.524 -5.610 -0.840; H 2.797 -6.023 -0.043; O 0.797 -2.056 3.346; H 0.534 -2.385 4.219; H 0.909 -2.849 2.765; O -2.381 1.124 2.720; H -1.607 1.608 3.078; H -2.042 0.223 2.546; O 0.832 -3.770 1.297; H 1.257 -4.586 0.932; H -0.127 -3.836 1.079; O 2.852 -0.338 2.838; H 3.544 -0.815 2.355; H 2.200 -1.029 3.109; O -0.019 2.569 3.202; H -0.122 3.508 2.975; H 0.459 2.565 4.047; O -0.385 3.933 -0.125; H 0.426 3.727 -0.660; H -0.054 4.286 0.715"}], "run_times": ["a search by a learned potential (OrbMol-v2, with a cheap continuum), with single points by B3LYP-D4 in C-PCM water in PySCF, 2 runs (3 to 22 atoms): 18 to 140 s each on 8 vCPUs (AMD EPYC, Intel Xeon).", "relaxation of the likeliest forms by B3LYP-D4 in C-PCM water, in PySCF (22 atoms): 554 s on 8 vCPUs (AMD EPYC).", "a search by a learned potential (OrbMol-v2, with a cheap continuum), with single points and forces by B3LYP-D4 in C-PCM water in PySCF (22 atoms): 166 s on 8 vCPUs (AMD EPYC).", "relaxation of the likeliest forms by B3LYP-D4 in C-PCM water, in PySCF, 2 runs (3 to 13 atoms): 17 to 123 s each on 4 vCPUs (AMD EPYC).", "vibrations by B3LYP-D4 in C-PCM water, in PySCF, 2 runs (3 to 13 atoms): 5 to 327 s each on 4 vCPUs (AMD EPYC).", "def2-TZVPD single points in PySCF, in four functionals in SMD water, and in ωB97M-V also in C-PCM and a vacuum, 9 runs (3 to 23 atoms): 11 to 1,520 s each on 4 vCPUs (AMD EPYC).", "vibrations by B3LYP-D4 in C-PCM water, in PySCF, 4 runs (19 to 26 atoms): 302 to 1,645 s each on 16 vCPUs (AMD EPYC, Intel Xeon).", "a search of outer waters by a learned potential (OrbMol-v2, with a cheap continuum), 8 runs (49 to 62 atoms): 898 to 1,555 s each on 32 vCPUs (AMD EPYC).", "relaxation with outer waters by B3LYP-D4 in C-PCM water, in PySCF, 6 runs (49 to 55 atoms): 631 to 1,444 s each on 16 vCPUs (AMD EPYC, Intel Xeon).", "vibrations with outer waters by B3LYP-D4 in C-PCM water, in PySCF, 20 runs (49 to 62 atoms): 943 to 5,573 s each on 32 vCPUs (AMD EPYC, Intel Xeon).", "def2-TZVPD single points in PySCF, in three functionals in SMD water, 6 runs (49 to 55 atoms): 929 to 1,897 s each on 16 vCPUs (AMD EPYC, Intel Xeon).", "a search by a learned potential (OrbMol-v2, with a cheap continuum), with single points by B3LYP-D4 in C-PCM water in PySCF (13 atoms): 95 s on 16 vCPUs (AMD EPYC).", "a search by a learned potential (OrbMol-v2, with a cheap continuum), with single points and forces by B3LYP-D4 in C-PCM water in PySCF, 2 runs (29 atoms): 1,296 to 1,574 s each on 16 vCPUs (AMD EPYC).", "relaxation of the likeliest forms by B3LYP-D4 in C-PCM water, in PySCF, 2 runs (26 to 29 atoms): 1,370 to 2,115 s each on 16 vCPUs (AMD EPYC, Intel Xeon).", "a search by a learned potential (OrbMol-v2, with a cheap continuum and a closed-shell stand-in for the centre), with single points and forces by B3LYP-D4 in C-PCM water in PySCF (29 atoms): 1,188 s on 16 vCPUs (AMD EPYC).", "def2-TZVPD single points in PySCF, in four functionals in SMD water, and in ωB97M-V also in C-PCM and a vacuum, 5 runs (26 to 29 atoms): 1,091 to 1,606 s each on 8 vCPUs (AMD EPYC, Intel Xeon).", "relaxation with outer waters by B3LYP-D4 in C-PCM water, in PySCF, 2 runs (62 atoms): 1,529 to 1,569 s each on 32 vCPUs (AMD EPYC).", "def2-TZVPD single points in PySCF, in three functionals in SMD water, 2 runs (62 atoms): 1,796 to 1,831 s each on 32 vCPUs (AMD EPYC)."]}